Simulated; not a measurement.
{"formula": "VS2", "space_group": "P6_3/mmc", "property": "band gap", "method": {"name": "HSE06, without phonons or spin–orbit coupling", "program": "dft", "known_error": "In our tests on 44 magnetic insulators of 3d metals, HSE06 missed the measured gap, mostly an edge of absorption, by 0.7 eV on average, and was usually too wide."}, "notes": ["HSE06 can open a false gap in a magnetic chalcogenide, pnictide or intermetallic compound of V, Cr, Fe, Co or Ni that is really a metal, or make a real gap far too wide: in one of our tests three times the measured one.", "The remaining notes are on the crystal's structure and ground state.", "r²SCAN+rVV10 can choose the wrong magnetic order, or give one to a crystal that really has none."], "caution": "The crystal's structure or ground state is in some doubt; see the notes after the results.", "structure": {"cell": {"a": 3.174, "c": 12.196}, "sites": [["V", "2c", "1/3", "2/3", 0.25], ["S", "4f", "1/3", "2/3", 0.6286]], "relaxed_in": "r²SCAN+rVV10", "starting_structure": "a calculated one from the Alexandria database"}, "values": {"band_gap_eV": 0.71, "gap_type": "indirect", "valence_top_at": "A", "conduction_bottom_at": "K", "least_direct_gap_eV": 0.92, "least_direct_gap_at": "K"}, "ground_state": {"method": "r²SCAN+rVV10", "program": "dft", "energy_above_hull_meV_per_atom": 14, "band_gap_eV": 0.12, "magnetic_order": "antiferromagnetic"}, "notes_on_the_results": {"notes": ["The remaining notes are on the crystal's structure and ground state.", "Calculated moments can open a gap as narrow as this crystal's in one that is really a metal, as r²SCAN's do in TaSe₂, though a real gap may also be wider."]}, "run_times": {"this_property": ["HSE06 single point with band energies, 2 runs (6 atoms, 98 k-points, spin-polarised): 22 s (bands at 3 k-points) and 25 s (bands at 6 k-points) on 16 vCPUs (AMD EPYC).", "PBEsol+U single point, 4 runs (6 atoms, 50 k-points, spin-polarised): 6 to 10 s each on 4 vCPUs (AMD EPYC), summing to 32 s.", "PBEsol+U search for the lowest filling of the orbitals (6 atoms, 50 k-points, spin-polarised, light settings): 6 s on 4 vCPUs (AMD EPYC).", "HSE06 single point with band energies (6 atoms, 98 k-points, bands at 6 k-points, spin-polarised): 64 s on 16 vCPUs (AMD EPYC).", "Together these used 32 vCPU-minutes."]}}